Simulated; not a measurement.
{"formula": "GdRh", "space_group": "Pm-3m", "property": "orbital make-up of the electronic states", "method": {"name": "r²SCAN, with Löwdin's projections of the states", "program": "our DFT code", "known_error": "In our tests on 61 crystals, our DFT code and VASP agreed within 0.05 eV on a centre and 1 point on a share nine times in ten, but another choice of orbitals often changes a share by 10 to 60% of itself, and typically moves a centre by 0.1 eV, or by 0.3 for an early metal's d and 0.7 for a metal's p."}, "notes": ["Our DFT code projects the states on free atoms' orbitals, made orthogonal by Löwdin's method, and our own script averages over energy, so counts and shares are approximate.", "A shell's centre is the mean energy of the middle 80% of its filled states, over all its element's atoms, and its marks are the means around their 10% and 90% points. Its count includes its share of the bonds, so a formally empty shell has one too.", "r²SCAN puts Gd's filled 4f states about 3 eV too high, and its empty ones too low.", "Energies are from the Fermi level, and states are counted down to −12 eV, or −17 for Gd 5d. A shell may have gaps between its marks, so its centre is a mean and needn't be a level. Weight in a distant band can pull a mark far out, and the centre too.", "Densities of states are of both spins, and are converged to about 5%, except beside narrow peaks and in dips. Those at the Fermi level are averaged over about 0.1 eV, so beside a steep edge they take in its tail.", "The rest of the states lies in shells that aren't named, such as most elements' outer s, or in no orbital, as between the atoms. Most metals' empty p shells aren't projected on, so their neighbours' counts and shares take in part of that weight.", "The d shell of Gd is wide enough to take in part of the neighbours' states, so its weight in the filled states and at the Fermi level can be too high.", "These states are calculated without spin–orbit coupling, which would split Gd 4f.", "The remaining notes are on the crystal's structure and ground state.", "r²SCAN can give a metal moments that are too large, or that the real one lacks, and can choose the wrong order."], "caution": "The crystal's structure or ground state is in some doubt; see the notes after the results.", "structure": {"cell": {"a": 3.447}, "sites": [["Gd", "1a", 0, 0, 0], ["Rh", "1b", 0.5, 0.5, 0.5]], "relaxed_in": "r²SCAN", "starting_structure": "a measured one from the Crystallography Open Database"}, "values": {"filled_shells": {"Gd 5d": {"electrons_per_atom": 2.0, "centre_eV": -2.56, "lower_mark_eV": -3.8, "upper_mark_eV": -0.8}, "Gd 4f": {"electrons_per_atom": 7.1, "centre_eV": -4.99, "lower_mark_eV": -5.1, "upper_mark_eV": -4.9}, "Rh 4d": {"electrons_per_atom": 8.4, "centre_eV": -2.43, "lower_mark_eV": -3.5, "upper_mark_eV": -1.4}}, "states_at_the_fermi_level_per_eV_per_atom": 0.41, "mean_states_per_eV_per_atom_in_ranges_from_the_fermi_level": {"−1.5 to 0 eV": 0.56, "−0.3 to 0 eV": 0.37, "0 to 0.3 eV": 0.39, "0 to 1.5 eV": 0.68}, "shares_at_the_fermi_level_percent": {"Rh 4d": 51, "Gd 5d": 34, "Gd 4f": 1, "the rest": 14}, "states_at_the_fermi_level_per_eV_per_atom_of_its_element": {"Gd 5d": 0.27, "Gd 4f": 0.009, "Rh 4d": 0.41}}, "ground_state": {"method": "r²SCAN", "program": "our DFT code", "energy_above_hull_meV_per_atom": 0, "magnetic_order": "ferromagnetic"}, "notes_on_the_results": {"notes": ["Within 1.5 eV of the Fermi level the density of states, per eV and atom and averaged over about 0.1 eV, is highest (1.32) at the lower end of that range. Within 1.5 eV of the Fermi level it is lowest (0.33) at −0.05 eV.", "The remaining notes are on the crystal's structure and ground state.", "Learned potentials relaxed some other structures of this formula and put them higher, and DFT didn't calculate them, so one may still be lower."]}, "run_times": {"this_property": ["Our DFT code, r²SCAN single point with density of states, 2 runs (2 atoms, 19×19×19 k-mesh for the density of states, spin-polarised): 18 s (10×10×10 k-mesh) and 71 s (16×16×16 k-mesh) on 4 vCPUs."]}}